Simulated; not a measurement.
{"formula": "Fe2Pd8Au", "space_group": "Immm", "property": "electric field gradients and quadrupole couplings", "method": {"name": "r²SCAN", "program": "our DFT code", "known_error": "These runs use our DFT code's usual PAW data, as the ground state did."}, "notes": ["The gradients are for atoms at rest. Vzz is the tensor's principal value of largest size. A coupling is the size of eQVzz/h, for the isotope's tabulated quadrupole moment Q (Stone, IAEA, INDC(NDS)-0833, 2021). A site's number counts its element's sites in the structure's order.", "Spin–orbit coupling is left out, which can move the gradients at and beside Au. In our tests it moved some heavy elements' by next to nothing, and Bi's in Bi₂Se₃ by over half.", "The gradients are those of the magnetic state, whose order, uneven filling of the orbitals or slight distortion can give a site a gradient or an asymmetry that the structure's symmetry forbids. Where it makes a site's atoms differ, the largest is given. An NQR line leaves out the hyperfine field of that order, which would split it.", "The remaining notes are on the crystal's structure and ground state.", "r²SCAN puts the magnetic metals Cr, Fe and Co too low in energy beside many of their compounds, so one that has been made can seem unstable, most of all where that element is among its competing phases.", "r²SCAN can give a metal moments that are too large, or that the real one lacks, and can choose the wrong order."], "caution": "Some of these results are doubtful; see the notes after them.", "values": {"sites": {"Fe": {"Vzz_1e21_V_per_m2": -2.02, "asymmetry": 0.49}, "Pd1": {"Vzz_1e21_V_per_m2": 2.28, "asymmetry": 0.7, "isotope": "105Pd", "quadrupole_coupling_size_MHz": 36.3, "highest_NQR_line_MHz": 10.1}, "Pd2": {"Vzz_1e21_V_per_m2": -1.39, "asymmetry": 0.73, "isotope": "105Pd", "quadrupole_coupling_size_MHz": 22.2, "highest_NQR_line_MHz": 6.14}, "Pd3": {"Vzz_1e21_V_per_m2": -3.59, "asymmetry": 0.74, "isotope": "105Pd", "quadrupole_coupling_size_MHz": 57.4, "highest_NQR_line_MHz": 15.8}, "Au": {"Vzz_1e21_V_per_m2": -1.31, "asymmetry": 0.98, "isotope": "197Au", "quadrupole_coupling_size_MHz": 17.3, "highest_NQR_line_MHz": 9.94}}}, "structure": {"cell": {"a": 4.058, "b": 6.96, "c": 11.884}, "sites": [["Fe", "4i", 0, 0, 0.1928], ["Pd", "4g", 0, 0.1936, 0], ["Pd", "4j", 0.5, 0, 0.3451], ["Pd", "8l", 0, 0.2824, 0.3403], ["Au", "2c", 0.5, 0.5, 0]], "relaxed_in": "r²SCAN", "starting_structure": "a calculated one from the Alexandria database"}, "ground_state": {"method": "r²SCAN", "program": "our DFT code", "energy_above_hull_meV_per_atom": 67, "magnetic_order": "ferromagnetic"}, "notes_on_the_results": {"notes": ["At Au, a coarser mesh of k-points changes the gradient by 6%.", "By Löwdin's projections in our DFT code, Au's d orbitals hold 9.70 electrons, and dxy + dx²−y² − (dxz + dyz)/2 − dz² is +0.01, with z along the axis of Vzz. These counts move charge from anions to cations, so they compare only between sites with like neighbours, and to about 0.03 electron. A positive imbalance makes Vzz more positive, but uneven p orbitals, which aren't counted, often outweigh it.", "The gradient at Pd1, Pd2 and Pd3 is what is left of large parts that cancel. In our repeats of gradients over 0.3 × 10²¹ V/m² that passed our other checks, our DFT code's and VASP's sizes differed by over a quarter at 3 of 36 sites of Pd.", "The gradient at Au is less sure than the known error says. Those of linear gold(I) were 11 to 38% too small, and those of square-planar gold(III) up to 1.9 mm/s off, most of all where the measured one is near zero.", "At Fe, Pd1, Pd2 and Pd3, a coarser mesh of k-points may change the gradient by up to a quarter, or by 0.04 × 10²¹ V/m² where it is small.", "Where the asymmetry is near 1, Vzz's sign and axis say little.", "The remaining notes are on the crystal's structure and ground state.", "Another structure of this formula, one from Alexandria in space group C2/m, lies 60 meV per atom below the crystal."]}, "run_times": {"this_property": ["Our DFT code, r²SCAN single point with electric field gradients (11 atoms, 1,152 k-points, spin-polarised): 1.9 min on 16 vCPUs (Intel Xeon).", "Our DFT code, r²SCAN single point with electric field gradients on a coarser k-mesh as a check (11 atoms, 540 k-points, spin-polarised): 93 s on 4 vCPUs (Intel Xeon).", "Our DFT code, r²SCAN single point (11 atoms, 540 k-points, spin-polarised): 54 s on 16 vCPUs (Intel Xeon).", "Together these used 52 vCPU-minutes."]}}